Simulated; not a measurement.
{"material": "amorphous Si₅₂La₃₅Al₁₃ oxide", "nominal_atomic_percent": {"Al": 4.71, "La": 12.68, "O": 63.77, "Si": 18.84}, "how_its_cells_were_made": "The learned potential PET-MAD-S 1.6 cooled 6 melts of about 101 atoms (starting temperature 3900 to 4200 K) at 85 to 93 K/ps, with its pressure corrected to DFT's, to 45% of their starting temperature, and then to 300 K in a few ps. VASP, in r²SCAN+rVV10 without spin, then relaxed each glass's atoms and volume at 0 K. Springs kept the hot anions from pairing. So fast a quench leaves more disorder than a real glass has, and the composition may really crystallise or unmix.", "cell": "Number 5 of 6. One cell's values scatter about the glass's.", "atoms_in_the_cell": {"Al": 5, "La": 13, "O": 65, "Si": 19}, "structure": {"method": "A learned potential's quench, last relaxed in r²SCAN+rVV10 by our DFT code.", "cubic_cell_side_angstrom": 11.146, "positions_angstrom": {"Al": [[9.06, 9.58, 10.42], [7.88, 1.25, 3.52], [10.53, 0.01, 4.85], [4.44, 10.92, 1.65], [2.24, 1.76, 3.95]], "La": [[4.74, 4.88, 3.47], [1.44, 5.2, 0.48], [2.93, 4.23, 6.9], [8.82, 4.79, 3.16], [2.74, 0.22, 9.49], [10.59, 7.99, 2.53], [6.69, 7.95, 1.27], [10.39, 2.69, 6.3], [5.24, 10.47, 5.51], [5.66, 2.49, 9.03], [1.21, 7.88, 9.01], [7.67, 8.16, 7.81], [11.08, 1.14, 1.92]], "O": [[6.99, 3.57, 6.72], [3.61, 2.06, 7.74], [9.06, 8.27, 0.64], [9.77, 9.73, 4.18], [9.25, 10.55, 8.88], [3.0, 10.82, 7.03], [10.67, 5.97, 9.84], [6.94, 3.68, 10.56], [9.63, 8.07, 9.55], [3.35, 5.94, 5.22], [7.06, 5.29, 1.69], [5.13, 7.16, 8.9], [3.65, 2.05, 10.79], [4.48, 4.59, 8.81], [9.04, 4.42, 5.46], [1.14, 8.25, 0.2], [0.69, 3.46, 10.38], [8.31, 1.78, 1.88], [2.25, 1.78, 2.12], [10.13, 6.11, 1.07], [5.2, 0.05, 9.37], [0.59, 4.9, 5.36], [7.14, 0.96, 10.62], [10.05, 6.68, 4.41], [7.56, 9.16, 5.68], [10.98, 3.55, 3.16], [0.72, 0.91, 10.86], [1.13, 7.47, 5.6], [1.28, 5.37, 8.12], [10.41, 6.5, 7.16], [9.57, 2.2, 10.83], [7.54, 6.12, 7.09], [4.52, 9.9, 3.08], [10.02, 4.0, 8.1], [10.44, 0.06, 6.57], [3.31, 9.05, 9.3], [4.73, 1.45, 1.95], [5.4, 9.1, 7.36], [7.29, 10.75, 3.7], [10.9, 1.5, 8.57], [9.41, 1.3, 4.36], [0.82, 0.7, 4.12], [7.97, 6.23, 10.58], [5.73, 10.19, 0.71], [1.32, 5.73, 2.84], [3.13, 7.6, 7.26], [6.84, 2.47, 4.2], [6.86, 5.3, 4.59], [4.76, 3.51, 5.43], [7.24, 9.41, 10.08], [0.7, 10.12, 8.62], [4.83, 7.28, 2.78], [9.18, 10.9, 0.51], [1.58, 2.14, 6.32], [3.49, 8.51, 4.83], [6.0, 1.26, 6.47], [3.51, 1.09, 4.97], [7.99, 8.22, 3.13], [5.46, 5.88, 11.03], [2.44, 8.36, 2.41], [2.34, 3.54, 4.11], [2.96, 6.3, 10.23], [2.99, 10.35, 0.75], [3.59, 3.97, 1.51], [0.57, 10.04, 1.93]], "Si": [[10.83, 5.32, 8.34], [4.27, 8.36, 8.22], [7.59, 4.95, 6.01], [1.04, 4.46, 3.77], [6.28, 10.69, 10.41], [10.6, 11.03, 8.18], [6.92, 5.1, 0.07], [3.83, 8.44, 3.22], [8.47, 1.21, 0.36], [4.44, 5.91, 9.74], [2.76, 7.34, 5.69], [1.82, 9.32, 1.21], [11.03, 6.39, 5.64], [9.51, 6.86, 10.81], [8.14, 9.42, 4.21], [3.57, 2.37, 1.23], [11.06, 2.1, 10.11], [6.1, 2.64, 5.65], [2.9, 1.18, 6.53]]}}, "density": {"method": "The volume that VASP's r²SCAN+rVV10 gave after the learned potential's quench.", "known_error": "It was 4% from the measured density (root mean square) in 45 oxide glasses and dense films.", "g_per_cm3": 4.21}, "thermal_conductivity": {"method": "Calculated by the harmonic theory of Allen and Feldman, in r²SCAN+rVV10 without spin, by our plane-wave PAW DFT code. That relaxed the cell's atoms again at its volume, to 0.003 eV/Å, and found its force constants by perturbation theory, at 500 eV and Γ. They were interpolated to 4×4×4 wavevectors, with the long-ranged forces of the Born charges. A mode's diffusivity sums its couplings to the others by the heat flux, and we gave that sum's delta function a Gaussian's standard deviation of 1.3 meV, which is four spacings of the lower half of the modes. The modes have Bose–Einstein statistics, and the structure is frozen at every temperature. Anharmonicity, the long free paths of sound waves, any electrons' heat and a film's interfaces are left out.", "known_error": "It usually reads low, and it failed its check on films. For about 55 bulk oxide glasses at room temperature, it gave a median 0.8 of the measured value, and 0.65 to 1.1 for eight in ten. About a quarter of those were measured as diffusivities, which we multiplied by our own heat capacities. For 19 oxide and nitride films the median was 0.8 too, but that range was 0.5 to 1.6, and it predicted the changes between one laboratory's films no better than assuming none. In–Zn and In–Ga–Zn oxides read 0.45 to 0.75, and no oxide of Hf or Zr could be checked. Other temperatures are nearly unchecked, and the cold values can be much lower still, as Si₃N₄'s was at 100 K.", "at_300_k_w_per_m_k": 0.66, "along_x_y_and_z_at_300_k_w_per_m_k": [0.645, 0.613, 0.721], "by_temperature_w_per_m_k": {"100 K": 0.36, "150 K": 0.478, "200 K": 0.559, "250 K": 0.617, "300 K": 0.66, "400 K": 0.718, "500 K": 0.754, "600 K": 0.777}}, "dielectric_response": {"method": "Perturbation theory in r²SCAN+rVV10 by our DFT code, on a shifted 2×2×2 mesh, with the ions' part from the harmonic modes at Γ. One soft mode can dominate that part in a cell.", "known_error": "These weren't themselves checked against measurements. In 356 oxide cells both constants were a median 2% above those of a method in VASP, whose static constant erred by about 25% against measured oxides. That one was 1.6 to 1.8 times too high for five of nine films with much La or Zr, and only 0.4 to 0.6 of the four highest measured constants, those of Nb₂O₅, SrTa₂O₆, LaLuO₃ and a bismuth borate.", "electronic_dielectric_constant": 3.08, "static_dielectric_constant": 11.5, "mean_born_charges_e": {"Al": 2.76, "La": 4.02, "O": -1.96, "Si": 3.23}}, "run_times": ["r²SCAN+rVV10 relaxation, perturbation theory with a field and Allen–Feldman sums in our DFT code (102 atoms): 513 s on 16 vCPUs (AMD EPYC)."]}